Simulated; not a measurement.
{"formula": "Ce2N2Se", "space_group": "P-3m1", "property": "lattice thermal conductivity", "of": {"temperature_K": 600}, "method": {"name": "the phonons' Boltzmann equation with three-phonon, four-phonon and isotope scattering, and wave-like tunnelling between branches, on forces from r²SCAN", "program": "The DFT code, phono3py 4.13 and FourPhonon 1.3, with our own scripts for the force constants", "known_error": "In our test of r²SCAN near 300 K on 44 crystals that are bonded in three dimensions, it lay typically 13% above single crystals' measured values and 50% above polycrystals', and one in ten was off by a factor of 2."}, "notes": ["The crystal is taken as perfectly ordered, and any mixing of its elements on one kind of site, as in a solid solution, would usually lower the conductivity, and greatly if their masses differ widely.", "The conductivity is a mean over directions, for the perfect lattice as it is at 0 K, whether or not that survives to this temperature.", "The force constants were fitted to the forces in 114 randomly displaced supercells, with Born charges found by perturbation theory with r²SCAN.", "The strongest bonds set the cubic forces' share, which says little of a loosely held atom.", "The carriers' medians are weighted by the heat that each mode carries, and that of the free path needn't be the product of the other two. These medians follow whichever modes still carry the heat, so more scattering can raise them.", "Branches are counted from the lowest at each wavevector.", "The phonons' mesh has 2,601 wavevectors, and a listed mode's share of the heat is that of all its equivalent wavevectors together. The modes nearest Γ also stand for the longer waves that the mesh misses, so their shares, and those of the lowest frequencies, depend on the mesh.", "Tunnelling between branches is in the conductivity, and is left out of the shares of the heat and of the medians.", "Wavevectors q are in the reciprocal axes of the conventional cell.", "The remaining notes are on the crystal's structure and ground state.", "The gap in r²SCAN is typically 20 to 30% too narrow, by our tests."], "values": {"conductivity_W_per_m_K": 6.0, "conductivity_by_axis_W_per_m_K": {"a": 6.8, "b": 6.8, "c": 4.4}, "isotopically_pure_conductivity_W_per_m_K": 6.0, "conductivity_in_100_nm_grains_W_per_m_K": 4.4, "conductivity_by_axis_within_one_100_nm_grain_W_per_m_K": {"a": 5.0, "b": 5.0, "c": 3.1}, "frequency_below_which_heat_is_carried_in_100_nm_grains_cm-1": {"50%": 88, "90%": 139}, "percent_of_heat_by_the_lowest_three_branches_in_100_nm_grains": 81, "lattice_thermal_diffusivity_mm2_per_s": 2.8, "isochoric_heat_capacity_MJ_per_m3_K": 2.14, "heat_carriers": {"median_free_path_nm": 20, "median_speed_km_per_s": 2.5, "median_lifetime_ps": 7.8, "percent_of_heat_capacity_that_carries_half_the_heat": 2.7}, "frequency_below_which_heat_is_carried_cm-1": {"50%": 76, "90%": 127}, "percent_of_heat_by_frequency_cm-1": {"0 to 20": 3, "20 to 40": 20, "40 to 60": 18, "60 to 80": 15, "80 to 100": 18, "100 to 120": 15, "120 to 140": 5, "140 to 160": 1, "160 to 180": 1, "over 180": 5}, "percent_of_heat_by_branch": {"1": 35, "2": 27, "3": 25, "4": 4, "5": 2, "6": 1, "7 to 15": 7}, "modes_that_carry_the_most_heat": [{"branch": 3, "at": "q = (1/17, 0, 0)", "equivalent_wavevectors": 6, "frequency_cm-1": 30, "speed_km_per_s": 5.1, "lifetime_ps": 56, "percent_of_heat": 4.9}, {"branch": 2, "at": "q = (0, 1/17, 1/9)", "equivalent_wavevectors": 6, "frequency_cm-1": 23, "speed_km_per_s": 2.9, "lifetime_ps": 82, "percent_of_heat": 1.9}, {"branch": 1, "at": "q = (1/17, 1/17, 0)", "equivalent_wavevectors": 6, "frequency_cm-1": 26, "speed_km_per_s": 2.6, "lifetime_ps": 110, "percent_of_heat": 1.8}, {"branch": 3, "at": "q = (1/17, 0, 1/9)", "equivalent_wavevectors": 6, "frequency_cm-1": 41, "speed_km_per_s": 5.0, "lifetime_ps": 24, "percent_of_heat": 1.7}, {"branch": 1, "at": "q = (1/17, 0, 0)", "equivalent_wavevectors": 6, "frequency_cm-1": 15, "speed_km_per_s": 2.7, "lifetime_ps": 62, "percent_of_heat": 1.5}, {"branch": 1, "at": "q = (0, 1/17, 1/9)", "equivalent_wavevectors": 6, "frequency_cm-1": 22, "speed_km_per_s": 2.7, "lifetime_ps": 69, "percent_of_heat": 1.4}, {"branch": 1, "at": "q = (1/17, 0, 1/9)", "equivalent_wavevectors": 6, "frequency_cm-1": 23, "speed_km_per_s": 2.9, "lifetime_ps": 57, "percent_of_heat": 1.4}, {"branch": 3, "at": "q = (0, 0, 1/9)", "equivalent_wavevectors": 2, "frequency_cm-1": 27, "speed_km_per_s": 5.1, "lifetime_ps": 46, "percent_of_heat": 1.3}], "heat_capacity_weighted_anharmonic_linewidth_percent_of_frequency": 3.1, "cubic_forces_at_classical_thermal_displacements_percent_of_harmonic": 17, "four_phonon_percent_of_heat_carrying_phonons_scattering": 10, "tunnelling_percent_of_conductivity": 3}, "structure": {"cell": {"a": 3.929, "c": 6.984}, "sites": [["Ce", "2d", "1/3", "2/3", 0.2972], ["N", "2d", "1/3", "2/3", 0.6239], ["Se", "1a", 0, 0, 0]], "relaxed_in": "r²SCAN", "starting_structure": "a calculated one from the Materials Project"}, "ground_state": {"method": "r²SCAN", "program": "dft", "energy_above_hull_meV_per_atom": 0, "magnetic_order": "none"}, "notes_on_the_results": {"notes": ["The conductivity would be 13% higher without four-phonon scattering, and 1% lower in the relaxation-time approximation.", "Our own correction for the longest sound waves, which phono3py's mesh samples poorly, gives 7% of the conductivity.", "The grains' walls are taken to scatter every phonon. The conductivity in grains includes 0.19 W/(m K) of tunnelling, which was calculated again with the walls' scattering added to the modes' widths. The values by axis within one grain include tunnelling.", "Tunnelling isn't calculated again for the mean values without four-phonon scattering and with one isotope of each element, but is held at 0.19 W/(m K).", "By the fitted force constants, the lowest optical mode at Γ is 117 cm⁻¹, moving the atoms mostly perpendicular to c, with 100% of its kinetic energy on Ce; and the lowest mode of the waves that double the cell, at A, is 60 cm⁻¹, moving the atoms mostly perpendicular to c, with 92% of its kinetic energy on Ce. A mode can be low because its atoms are heavy, so these shares needn't show which atom is held most loosely.", "A separate calculation of its harmonic spectrum, by frozen waves, found no imaginary mode at its own wavevectors."]}, "run_times": {"this_property": ["Drawing of randomly displaced supercells: 1 s on 4 vCPUs (AMD EPYC).", "r²SCAN single point, 108 runs: from 56 s (20 atoms, 18 k-points) to 2.8 min (30 atoms, 15 k-points) on 4 vCPUs (AMD EPYC), summing to 2.7 h.", "r²SCAN single point, 10 runs (30 atoms): from 28 s (18 k-points) to 78 s (36 k-points) on 16 vCPUs (AMD EPYC), summing to 8.4 min.", "r²SCAN DFPT permittivity and Born charges with their ground state (5 atoms, 288 k-points, 288-point k-mesh for the field's response in a reduced basis, 2,160-point k-mesh for the sum of the electric susceptibility): 3.9 min on 4 vCPUs (AMD EPYC).", "phono3py and FourPhonon, phonon Boltzmann transport with three-phonon scattering and randomly sampled four-phonon processes, after a fit of force constants to given forces (5 atoms, 2,601 three-phonon q-points): 2.7 min on 16 vCPUs (Intel Xeon).", "Together these used 14 vCPU-hours."]}}